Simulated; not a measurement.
{"formula": "YCu", "space_group": "Pm-3m", "property": "relaxed structure and ground state", "method": {"name": "BEEF-vdW", "program": "VASP 6.6.1", "in_general": "The crystal is relaxed with density functional theory in VASP, a plane-wave PAW code, using BEEF-vdW, a nonlocal van der Waals functional that was trained on molecules, solids and surfaces, with spin. DFT starts from a learned potential's guess (PET-MAD or PET-OMat) where that lies near the starting structure, and from the starting structure too where the guess goes far. A few collinear magnetic orders are tried wherever a moment survives, and the relaxation keeps the starting symmetry unless such an order lowers it. All this is at 0 K, for perfectly ordered crystals, without zero-point energy, spin–orbit coupling or a Hubbard U. VASP gives the energies, forces and stresses, and our own optimiser moves the atoms and the cell, with the stress corrected for the finite cutoff."}, "structure": {"cell": {"a": 3.497}, "sites": [["Y", "1a", 0, 0, 0], ["Cu", "1b", 0.5, 0.5, 0.5]], "relaxed_in": "BEEF-vdW", "starting_structure": "a calculated one from the Materials Project", "before_relaxation": {"space_group": "Pm-3m", "cell": {"a": 3.458}, "sites": [["Y", "1a", 0, 0, 0], ["Cu", "1b", 0.5, 0.5, 0.5]]}}, "values": {"volume_Å3_per_atom": 21.38, "density_g_per_cm3": 5.92, "formation_energy_eV_per_atom": -0.283, "band_gap_eV": 0.0, "magnetic_order": "none"}, "notes_on_the_results": {"notes": ["Relaxed YCu: space group Pm-3m, 2 atoms in the primitive cell, 21.38 Å³ per atom, 5.92 g/cm³", "Neighbours: Y has 8 Cu at 3.03 Å and 6 Y at 3.50 Å. Cu has 8 Y at 3.03 Å and 6 Cu at 3.50 Å.", "Formation energy: −0.283 eV per atom, from hcp Y (space group P6_3/mmc) and fcc Cu (space group Fm-3m).", "Magnetism: no moments. No lower state came from starting with parallel spins.", "Band gap (BEEF-vdW): none, so it is a metal. The density of states at the Fermi level, averaged over about 0.1 eV, is 0.59 per eV per atom."]}, "run_times": {"this_calculation": ["VASP, BEEF-vdW single point, 3 runs (2 atoms, light settings): from 17 s (11×11×11 k-mesh) to 30 s (11×11×11 k-mesh, spin-polarised) on 16 vCPUs (AMD EPYC), summing to 65 s.", "The learned potential PET-OMat, finite-difference Hessian to precondition DFT's relaxation, 2 runs (2 atoms): 9 to 11 s each on 4 vCPUs (AMD EPYC).", "VASP, BEEF-vdW relaxation, 2 runs (2 atoms, 3 steps): 41 s (1,024 k-points) and 72 s (2,916 k-points) on 16 vCPUs (AMD EPYC).", "VASP, BEEF-vdW single point with band energies (2 atoms, 11×11×11 k-mesh, bands at 118 k-points): 30 s on 16 vCPUs (AMD EPYC).", "Together these used 57 vCPU-minutes."]}}